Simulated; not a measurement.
{"formula": "Ag2Te2Se3", "space_group": "P-1", "property": "electric field gradients and quadrupole couplings", "method": {"name": "r²SCAN+rVV10", "program": "dft", "known_error": "In our tests on 74 crystals, 83 quadrupole couplings of various elements lay typically 10% from the measured ones, and within 25% four times in five, though small ones can be far off."}, "notes": ["The gradients are for atoms at rest. Vzz is the tensor's principal value of largest size. A site's number counts its element's sites in the structure's order.", "Spin–orbit coupling is left out, which can move the gradients at and beside Te. In our tests it moved some heavy elements' by next to nothing, and Bi's in Bi₂Se₃ by over half."], "caution": "Some of these results are doubtful; see the notes after them.", "values": {"sites": {"Ag": {"Vzz_1e21_V_per_m2": -9.04, "asymmetry": 0.12, "Vzz_axis": "towards a neighbouring Se"}, "Te": {"Vzz_1e21_V_per_m2": -88.3, "asymmetry": 0.11}, "Se1": {"Vzz_1e21_V_per_m2": 22.8, "asymmetry": 0.8}, "Se2": {"Vzz_1e21_V_per_m2": -26.1, "asymmetry": 0.11}}}, "structure": {"cell": {"a": 3.856, "b": 6.273, "c": 8.109, "alpha": 71.76, "beta": 89.69, "gamma": 72.98}, "sites": [["Ag", "2i", 0.1299, 0.7813, 0.337], ["Te", "2i", 0.4031, 0.2099, 0.1879], ["Se", "1a", 0, 0, 0], ["Se", "2i", 0.2062, 0.5792, 0.6665]], "relaxed_in": "r²SCAN+rVV10", "starting_structure": "a calculated one from the Alexandria database"}, "ground_state": {"method": "r²SCAN+rVV10", "program": "dft", "energy_above_hull_meV_per_atom": 93, "magnetic_order": "none"}, "notes_on_the_results": {"notes": ["By Löwdin's projections, Ag's d orbitals hold 9.83 electrons, and dxy + dx²−y² − (dxz + dyz)/2 − dz² is +0.07, with z along the axis of Vzz. These counts move charge from anions to cations, so they compare only between sites with like neighbours, and to about 0.03 electron. A positive imbalance makes Vzz more positive, but uneven p orbitals, which aren't counted, often outweigh it.", "At Te, Se1 and Se2, a coarser mesh of k-points may change the gradient by up to a quarter, or by 0.04 × 10²¹ V/m² where it is small.", "Where the asymmetry is near 1, Vzz's sign and axis say little.", "The remaining notes are on the crystal's structure and ground state.", "Started from a learned potential's guess instead, DFT relaxes the crystal into another form, with space group P-1 and 26.11 Å³ per atom, which is 5 meV per atom lower, and which the energy above the hull doesn't count."]}, "run_times": {"this_property": ["r²SCAN+rVV10 single point with electric field gradients, 2 runs (7 atoms): 18 s (1,120 k-points) and 47 s (2,340 k-points) on 16 vCPUs (AMD EPYC).", "r²SCAN+rVV10 single point (7 atoms, 528 k-points): 23 s on 16 vCPUs (AMD EPYC).", "Together these used 23 vCPU-minutes."]}}